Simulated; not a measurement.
{"formula": "La3RuSi2", "space_group": "Pnma", "property": "Bader charges", "method": {"name": "r²SCAN, with Bader's analysis of the density", "program": "our DFT code", "known_error": "In our tests on over 100 crystals, our DFT code's and VASP's mean charges of an element differed by 0.01 e in the median, and by about 0.3 e at most, in perchlorates, where our DFT code's match a calculation with all the electrons."}, "notes": ["Sites are numbered by element in the order of the structure's list, and are given only where an element's atoms differ by 0.05 e or more.", "A Bader charge is not an oxidation state: in a salt it's usually smaller, and in an alloy it also counts how the atoms share the space.", "Our own script averages the atoms' charges, and gives any maximum of the density on a bond between two like atoms of a non-metal or metalloid to those atoms.", "Electrons between the atoms, as in an electride, count as an atom's unless the density has a maximum there."], "structure": {"cell": {"a": 12.241, "b": 4.417, "c": 11.545}, "sites": [["La", "4c", 0.0637, 0.25, 0.1168], ["La", "4c", 0.2138, 0.25, 0.7902], ["La", "4c", 0.3824, 0.25, 0.0502], ["Ru", "4c", 0.1229, 0.25, 0.3434], ["Si", "4c", 0.2909, 0.25, 0.4788], ["Si", "4c", 0.4716, 0.25, 0.8102]], "relaxed_in": "r²SCAN", "starting_structure": "a calculated one from the Alexandria database"}, "values": {"mean_charges_e": {"La": 1.28, "Ru": -1.18, "Si": -1.33}, "charges_of_unlike_sites_e": {"La1": 1.25, "La2": 1.29, "La3": 1.3, "Si1": -1.56, "Si2": -1.11}, "mean_basin_volumes_Å3": {"La": 24.9, "Ru": 23.6, "Si": 28.9}}, "ground_state": {"method": "r²SCAN", "program": "our DFT code", "energy_above_hull_meV_per_atom": 44, "magnetic_order": "none"}, "run_times": {"this_property": ["Our DFT code, r²SCAN single point with Bader charges (24 atoms, 144 k-points): 35 s on 16 vCPUs (AMD EPYC)."]}}